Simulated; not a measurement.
{"formula": "Ca8Al2Si", "space_group": "Immm", "property": "plasma frequency and Fermi velocity", "method": {"name": "r²SCAN", "program": "The DFT code and BoltzTraP2 26.3.1", "known_error": "In our tests on 28 metals, its plasma frequencies missed the measured ones by 13% in the median and were mostly too high, most of all in the magnets Fe and FeSn, at 1.7 and 2.6 times the measured."}, "notes": ["BoltzTraP2 interpolated the bands from 308 irreducible k-points. The sums over the Fermi surface are at 300 K, without spin–orbit coupling. The plasma frequency is Drude's, unscreened. All electrons are taken to have one mean free path λ, which isn't calculated. Correlations that make electrons heavier are left out.", "These are the figures of the magnetic order that is given, and can change much with that order."], "caution": "The crystal's structure or ground state is in some doubt; see the notes after the results.", "structure": {"cell": {"a": 5.418, "b": 7.36, "c": 16.936}, "sites": [["Ca", "4g", 0, 0.2518, 0], ["Ca", "4i", 0, 0, 0.1972], ["Ca", "8l", 0, 0.2367, 0.3657], ["Al", "4j", 0.5, 0, 0.3187], ["Si", "2b", 0, 0.5, 0.5]], "relaxed_in": "r²SCAN", "starting_structure": "a calculated one from the Alexandria database"}, "values": {"plasma_frequency_eV": 1.7, "rms_fermi_velocity_1e5_m_per_s": 3.19, "resistivity_times_mean_free_path_1e-16_ohm_m2": 57.3, "lowest_plasma_frequency_eV": 1.39, "highest_plasma_frequency_eV": 1.9, "resistivity_times_mean_free_path_along_best_axis_1e-16_ohm_m2": 45.8, "resistivity_times_mean_free_path_along_worst_axis_1e-16_ohm_m2": 90.4, "spin_polarisation_of_current_percent": 17}, "ground_state": {"method": "r²SCAN", "program": "dft", "energy_above_hull_meV_per_atom": 82, "magnetic_order": "ferromagnetic", "kind_of_order_is_decided_in_this_method": false}, "notes_on_the_results": {"notes": ["The plasma frequency is 1.90 eV along a, 1.76 along b and 1.39 along c, with a root mean square of 1.70.", "The resistivity times λ is 45.8 × 10⁻¹⁶ Ω m² along a, 51.3 along b and 90.4 along c, with a harmonic mean of 57.3.", "The mean plasma frequency is 1.30 eV for the majority spin and 1.10 eV for the minority spin, which add in squares. In these sums the two spins have 0.20 and 0.13 states per eV and atom, with root-mean-square velocities of 3.12 and 3.29 × 10⁵ m/s. With one relaxation time, the current's spin polarisation is 17%, in favour of the majority spin.", "The remaining notes are on the crystal's structure and ground state.", "The magnetic order is undecided, since a rougher run with opposed spins, which are slight within the atomic spheres, ended near or below parallel spins and wasn't followed up. DFT often gives a metal weak moments that the real one lacks, so this one's may not be real."]}, "run_times": {"this_property": ["r²SCAN single point with band energies, 5 runs (11 atoms, 243 k-points, spin-polarised): from 16 s (bands at 110 k-points) to 2.1 min (bands at 320 k-points) on 16 vCPUs, summing to 5.2 min.", "BoltzTraP2, band interpolation and Boltzmann transport, 3 runs (11 atoms): from 3 s (11 bands, 48 irreducible k-points) to 4 s (12 bands, 308 irreducible k-points) on 4 vCPUs (AMD EPYC), summing to 11 s.", "Together these used 83 vCPU-minutes."]}}